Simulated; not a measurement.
{"formula": "ScP3O9", "space_group": "Cc", "property": "infrared spectrum", "method": {"name": "r²SCAN, from the harmonic vibrations at Γ and the Born charges", "program": "dft", "known_error": "In our tests of r²SCAN on 200 measured infrared and Raman lines of 41 crystals, half of the frequencies were within 1.6% and nine in ten within 7%, soft ones worst, but no intensity was compared with a measurement."}, "notes": ["By symmetry, the optical modes are 37A′ + 38A″, seen in both Raman and infrared spectra.", "Only a few kinds of bond are examined in naming a mode's motion, so it may also stretch others.", "The lines are at their harmonic, transverse frequencies. Stability away from Γ wasn't calculated. Intensities are areas, averaged over directions and for a mole of the formula as it's written. A relative one has the largest as 100. Brackets give the direction of the field that is absorbed. Only the main shares of the kinetic energy are given.", "The remaining notes are on the crystal's structure and ground state.", "The gap in r²SCAN is typically 20 to 30% too narrow, by our tests."], "caution": "Some of these results are doubtful; see the notes after them.", "values": {"infrared_active_lines": 75, "strongest_line_cm-1": 1082, "its_intensity_km_per_mol": 1726, "total_intensity_km_per_mol": 12608, "highest_polar_longitudinal_frequency_cm-1": 1336, "lines": [{"frequency_cm-1": 76, "symmetry": "A″ (∥ b)", "relative_intensity": 0, "raman_active": true, "kinetic_energy": "O 82%"}, {"frequency_cm-1": 95, "symmetry": "A″ (∥ b)", "relative_intensity": 0, "raman_active": true, "kinetic_energy": "O 75%, P 21%"}, {"frequency_cm-1": 98, "symmetry": "A′ (⊥ b)", "relative_intensity": 0, "raman_active": true, "kinetic_energy": "O 78%, P 16%"}, {"frequency_cm-1": 114, "symmetry": "A′ (⊥ b)", "relative_intensity": 0, "raman_active": true, "kinetic_energy": "O 85%"}, {"frequency_cm-1": 114, "symmetry": "A″ (∥ b)", "relative_intensity": 0, "raman_active": true, "kinetic_energy": "O 61%, P 30%"}, {"frequency_cm-1": 116, "symmetry": "A′ (⊥ b)", "relative_intensity": 0, "raman_active": true, "kinetic_energy": "O 86%"}, {"frequency_cm-1": 127, "symmetry": "A″ (∥ b)", "relative_intensity": 0, "raman_active": true, "kinetic_energy": "O 83%, P 16%"}, {"frequency_cm-1": 134, "symmetry": "A′ (⊥ b)", "relative_intensity": 0, "raman_active": true, "kinetic_energy": "O 78%, P 16%"}, {"frequency_cm-1": 141, "symmetry": "A″ (∥ b)", "relative_intensity": 0, "raman_active": true, "kinetic_energy": "O 89%"}, {"frequency_cm-1": 146, "symmetry": "A′ (⊥ b)", "relative_intensity": 0, "raman_active": true, "kinetic_energy": "O 78%, P 17%"}, {"frequency_cm-1": 176, "symmetry": "A′ (⊥ b)", "relative_intensity": 0, "raman_active": true, "kinetic_energy": "O 80%"}, {"frequency_cm-1": 178, "symmetry": "A″ (∥ b)", "relative_intensity": 0, "raman_active": true, "kinetic_energy": "O 47%, Sc 31%, P 22%"}, {"frequency_cm-1": 201, "symmetry": "A″ (∥ b)", "relative_intensity": 0, "raman_active": true, "kinetic_energy": "O 84%"}, {"frequency_cm-1": 217, "symmetry": "A″ (∥ b)", "relative_intensity": 0, "raman_active": true, "kinetic_energy": "O 79%"}, {"frequency_cm-1": 221, "symmetry": "A′ (⊥ b)", "relative_intensity": 2, "raman_active": true, "kinetic_energy": "Sc 53%, O 37%"}, {"frequency_cm-1": 226, "symmetry": "A″ (∥ b)", "relative_intensity": 0, "raman_active": true, "kinetic_energy": "O 78%, P 18%"}, {"frequency_cm-1": 228, "symmetry": "A′ (⊥ b)", "relative_intensity": 0, "raman_active": true, "kinetic_energy": "O 76%"}, {"frequency_cm-1": 237, "symmetry": "A″ (∥ b)", "relative_intensity": 0, "raman_active": true, "kinetic_energy": "O 58%, Sc 36%"}, {"frequency_cm-1": 261, "symmetry": "A′ (⊥ b)", "relative_intensity": 2, "raman_active": true, "kinetic_energy": "O 74%, P 17%"}, {"frequency_cm-1": 274, "symmetry": "A′ (⊥ b)", "relative_intensity": 0, "raman_active": true, "kinetic_energy": "O 93%"}, {"frequency_cm-1": 275, "symmetry": "A″ (∥ b)", "relative_intensity": 0, "raman_active": true, "kinetic_energy": "O 78%, Sc 16%"}, {"frequency_cm-1": 285, "symmetry": "A′ (⊥ b)", "relative_intensity": 23, "raman_active": true, "kinetic_energy": "Sc 58%, O 35%"}, {"frequency_cm-1": 298, "symmetry": "A″ (∥ b)", "relative_intensity": 0, "raman_active": true, "kinetic_energy": "O 85%"}, {"frequency_cm-1": 301, "symmetry": "A″ (∥ b)", "relative_intensity": 30, "raman_active": true, "kinetic_energy": "Sc 57%, O 38%"}, {"frequency_cm-1": 306, "symmetry": "A′ (⊥ b)", "relative_intensity": 8, "raman_active": true, "kinetic_energy": "O 70%, P 19%"}, {"frequency_cm-1": 316, "symmetry": "A′ (⊥ b)", "relative_intensity": 31, "raman_active": true, "kinetic_energy": "O 47%, Sc 46%"}, {"frequency_cm-1": 318, "symmetry": "A″ (∥ b)", "relative_intensity": 4, "raman_active": true, "kinetic_energy": "O 46%, Sc 41%"}, {"frequency_cm-1": 338, "symmetry": "A″ (∥ b)", "relative_intensity": 0, "raman_active": true, "kinetic_energy": "O 81%"}, {"frequency_cm-1": 339, "symmetry": "A′ (⊥ b)", "relative_intensity": 0, "raman_active": true, "kinetic_energy": "O 86%"}, {"frequency_cm-1": 358, "symmetry": "A″ (∥ b)", "relative_intensity": 1, "raman_active": true, "kinetic_energy": "O 88%"}, {"frequency_cm-1": 364, "symmetry": "A′ (⊥ b)", "relative_intensity": 0, "raman_active": true, "kinetic_energy": "O 89%"}, {"frequency_cm-1": 365, "symmetry": "A″ (∥ b)", "relative_intensity": 3, "raman_active": true, "kinetic_energy": "O 81%"}, {"frequency_cm-1": 379, "symmetry": "A′ (⊥ b)", "relative_intensity": 3, "raman_active": true, "kinetic_energy": "O 83%"}, {"frequency_cm-1": 394, "symmetry": "A″ (∥ b)", "relative_intensity": 7, "raman_active": true, "kinetic_energy": "O 88%"}, {"frequency_cm-1": 395, "symmetry": "A′ (⊥ b)", "relative_intensity": 8, "raman_active": true, "kinetic_energy": "O 87%"}, {"frequency_cm-1": 409, "symmetry": "A′ (⊥ b)", "relative_intensity": 1, "raman_active": true, "kinetic_energy": "O 87%"}, {"frequency_cm-1": 427, "symmetry": "A′ (⊥ b)", "relative_intensity": 2, "raman_active": true, "kinetic_energy": "O 91%"}, {"frequency_cm-1": 437, "symmetry": "A″ (∥ b)", "relative_intensity": 4, "raman_active": true, "kinetic_energy": "O 90%"}, {"frequency_cm-1": 454, "symmetry": "A″ (∥ b)", "relative_intensity": 0, "raman_active": true, "kinetic_energy": "O 91%"}, {"frequency_cm-1": 470, "symmetry": "A′ (⊥ b)", "relative_intensity": 35, "raman_active": true, "kinetic_energy": "O 63%, P 36%"}, {"frequency_cm-1": 476, "symmetry": "A″ (∥ b)", "relative_intensity": 0, "raman_active": true, "kinetic_energy": "O 58%, P 40%"}, {"frequency_cm-1": 495, "symmetry": "A′ (⊥ b)", "relative_intensity": 2, "raman_active": true, "kinetic_energy": "O 69%, P 31%"}, {"frequency_cm-1": 505, "symmetry": "A″ (∥ b)", "relative_intensity": 9, "raman_active": true, "kinetic_energy": "O 58%, P 37%"}, {"frequency_cm-1": 515, "symmetry": "A″ (∥ b)", "relative_intensity": 9, "raman_active": true, "kinetic_energy": "O 66%, P 29%"}, {"frequency_cm-1": 530, "symmetry": "A′ (⊥ b)", "relative_intensity": 2, "raman_active": true, "kinetic_energy": "O 64%, P 28%"}, {"frequency_cm-1": 540, "symmetry": "A″ (∥ b)", "relative_intensity": 0, "raman_active": true, "kinetic_energy": "O 62%, P 34%"}, {"frequency_cm-1": 542, "symmetry": "A′ (⊥ b)", "relative_intensity": 12, "raman_active": true, "kinetic_energy": "O 60%, P 33%"}, {"frequency_cm-1": 557, "symmetry": "A′ (⊥ b)", "relative_intensity": 1, "raman_active": true, "kinetic_energy": "O 64%, P 29%"}, {"frequency_cm-1": 564, "symmetry": "A″ (∥ b)", "relative_intensity": 0, "raman_active": true, "kinetic_energy": "O 59%, P 33%"}, {"frequency_cm-1": 589, "symmetry": "A′ (⊥ b)", "relative_intensity": 4, "raman_active": true, "kinetic_energy": "O 73%, P 24%"}, {"frequency_cm-1": 594, "symmetry": "A″ (∥ b)", "relative_intensity": 0, "raman_active": true, "kinetic_energy": "O 74%, P 20%"}, {"frequency_cm-1": 664, "symmetry": "A′ (⊥ b)", "relative_intensity": 0, "raman_active": true, "kinetic_energy": "P 52%, O 48%"}, {"frequency_cm-1": 698, "symmetry": "A″ (∥ b)", "relative_intensity": 6, "raman_active": true, "kinetic_energy": "P 52%, O 45%"}, {"frequency_cm-1": 708, "symmetry": "A″ (∥ b)", "relative_intensity": 3, "raman_active": true, "kinetic_energy": "P 52%, O 48%"}, {"frequency_cm-1": 736, "symmetry": "A′ (⊥ b)", "relative_intensity": 3, "raman_active": true, "kinetic_energy": "P 75%, O 25%"}, {"frequency_cm-1": 757, "symmetry": "A′ (⊥ b)", "relative_intensity": 7, "raman_active": true, "kinetic_energy": "P 65%, O 35%"}, {"frequency_cm-1": 784, "symmetry": "A″ (∥ b)", "relative_intensity": 0, "raman_active": true, "kinetic_energy": "P 79%, O 21%"}, {"frequency_cm-1": 952, "symmetry": "A′ (⊥ b)", "relative_intensity": 55, "raman_active": true, "kinetic_energy": "O 87%", "motion": "stretches P–O"}, {"frequency_cm-1": 997, "symmetry": "A″ (∥ b)", "relative_intensity": 7, "raman_active": true, "kinetic_energy": "O 82%, P 18%", "motion": "stretches P–O"}, {"frequency_cm-1": 1014, "symmetry": "A″ (∥ b)", "relative_intensity": 84, "raman_active": true, "kinetic_energy": "O 78%, P 21%", "motion": "stretches P–O"}, {"frequency_cm-1": 1050, "symmetry": "A′ (⊥ b)", "relative_intensity": 11, "raman_active": true, "kinetic_energy": "O 73%, P 27%", "motion": "stretches P–O"}, {"frequency_cm-1": 1080, "symmetry": "A″ (∥ b)", "relative_intensity": 32, "raman_active": true, "kinetic_energy": "O 77%, P 23%", "motion": "stretches P–O"}, {"frequency_cm-1": 1082, "symmetry": "A′ (⊥ b)", "relative_intensity": 100, "raman_active": true, "kinetic_energy": "O 70%, P 30%", "motion": "stretches P–O"}, {"frequency_cm-1": 1124, "symmetry": "A′ (⊥ b)", "relative_intensity": 2, "raman_active": true, "kinetic_energy": "O 89%", "motion": "stretches P–O"}, {"frequency_cm-1": 1133, "symmetry": "A″ (∥ b)", "relative_intensity": 3, "raman_active": true, "kinetic_energy": "O 90%", "motion": "stretches P–O"}, {"frequency_cm-1": 1137, "symmetry": "A′ (⊥ b)", "relative_intensity": 0, "raman_active": true, "kinetic_energy": "O 93%", "motion": "stretches P–O"}, {"frequency_cm-1": 1166, "symmetry": "A″ (∥ b)", "relative_intensity": 2, "raman_active": true, "kinetic_energy": "O 77%, P 23%", "motion": "stretches P–O"}, {"frequency_cm-1": 1171, "symmetry": "A″ (∥ b)", "relative_intensity": 0, "raman_active": true, "kinetic_energy": "O 77%, P 23%", "motion": "stretches P–O"}, {"frequency_cm-1": 1205, "symmetry": "A′ (⊥ b)", "relative_intensity": 7, "raman_active": true, "kinetic_energy": "O 71%, P 29%", "motion": "stretches P–O"}, {"frequency_cm-1": 1213, "symmetry": "A′ (⊥ b)", "relative_intensity": 75, "raman_active": true, "kinetic_energy": "O 57%, P 43%", "motion": "stretches P–O"}, {"frequency_cm-1": 1223, "symmetry": "A′ (⊥ b)", "relative_intensity": 33, "raman_active": true, "kinetic_energy": "O 58%, P 42%", "motion": "stretches P–O"}, {"frequency_cm-1": 1224, "symmetry": "A″ (∥ b)", "relative_intensity": 0, "raman_active": true, "kinetic_energy": "O 58%, P 42%", "motion": "stretches P–O"}, {"frequency_cm-1": 1231, "symmetry": "A″ (∥ b)", "relative_intensity": 37, "raman_active": true, "kinetic_energy": "O 55%, P 45%", "motion": "stretches P–O"}, {"frequency_cm-1": 1240, "symmetry": "A′ (⊥ b)", "relative_intensity": 52, "raman_active": true, "kinetic_energy": "O 58%, P 42%", "motion": "stretches P–O"}, {"frequency_cm-1": 1335, "symmetry": "A″ (∥ b)", "relative_intensity": 0, "raman_active": true, "kinetic_energy": "O 59%, P 41%", "motion": "stretches P–O"}]}, "structure": {"cell": {"a": 13.619, "b": 6.569, "c": 9.718, "beta": 127.13}, "sites": [["Sc", "4a", 0, 0.2358, 0], ["P", "4a", 0.1439, 0.1044, 0.829], ["P", "4a", 0.2417, 0.4329, 0.7285], ["P", "4a", 0.3543, 0.0851, 0.6691], ["O", "4a", 0.0397, 0.1228, 0.8393], ["O", "4a", 0.1285, 0.0444, 0.2018], ["O", "4a", 0.1536, 0.4182, 0.0952], ["O", "4a", 0.1709, 0.323, 0.7908], ["O", "4a", 0.2599, 0.2615, 0.6295], ["O", "4a", 0.2692, 0.067, 0.0145], ["O", "4a", 0.3621, 0.4905, 0.3824], ["O", "4a", 0.3974, 0.0217, 0.3318], ["O", "4a", 0.4488, 0.1678, 0.653]], "relaxed_in": "r²SCAN", "starting_structure": "a calculated one from the Materials Cloud three-dimensional crystals database, as copied in the data set Massive Atomic Diversity"}, "ground_state": {"method": "r²SCAN", "program": "dft", "energy_above_hull_meV_per_atom": 8, "magnetic_order": "none"}, "notes_on_the_results": {"notes": ["The second strongest line, at 1014 cm⁻¹, is 84% as strong as the strongest, so a small error could make them change places.", "The Born charges, as means over directions and each element's atoms, are 4.16 for Sc, 3.94 for P and −1.78 for O. A line's dipole needn't follow from the mean Born charges, since their principal values run from −3.57 to −0.90 for O.", "The remaining notes are on the crystal's structure and ground state.", "The crystal lies 8 meV per atom above another structure of this formula, one from the Materials Project in space group I-43d."]}, "run_times": {"this_property": ["r²SCAN DFPT Γ-point phonons, permittivity and Born charges with their ground state (26 atoms, 36 k-points, further k-points of its own for the field's response): 69 s on 16 vCPUs (AMD EPYC)."]}}